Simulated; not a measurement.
{"formula": "Y6MgSi2S14", "space_group": "P3", "property": "band gap under pressure", "method": {"name": "r²SCAN, from cells of slightly less and more volume with the shape and atoms relaxed, at 0 K", "program": "dft", "known_error": "In our tests of r²SCAN on nine mostly stiff crystals without moments, the gap's dE/d ln V was on average 1.0 eV from the measured one and its dE/dP 7 meV per GPa, though a soft crystal's error per GPa can be many times that."}, "notes": ["The remaining notes are on the crystal's structure and ground state.", "The gap in r²SCAN is typically 20 to 30% too narrow, by our tests."], "structure": {"cell": {"a": 9.882, "c": 5.663}, "sites": [["Y", "3d", 0.1291, 0.3574, 0], ["Y", "3d", 0.3589, 0.2297, 0.5063], ["Mg", "1a", 0, 0, 0.282], ["Si", "1b", "1/3", "2/3", 0.4109], ["Si", "1c", "2/3", "1/3", 0.9195], ["S", "1b", "1/3", "2/3", 0.7812], ["S", "1c", "2/3", "1/3", 0.2891], ["S", "3d", 0.0905, 0.2504, 0.5258], ["S", "3d", 0.107, 0.5846, 0.2632], ["S", "3d", 0.2502, 0.1575, 0.0425], ["S", "3d", 0.5222, 0.1073, 0.77]], "relaxed_in": "r²SCAN", "starting_structure": "a calculated one from the Materials Project"}, "values": {"gap_slope_with_pressure_meV_per_GPa": -39.3, "gap_slope_with_log_volume_eV": 2.82, "least_direct_gap_slope_with_log_volume_eV": 2.03, "hydrostatic_bulk_modulus_GPa": 71.8}, "ground_state": {"method": "r²SCAN", "program": "dft", "energy_above_hull_meV_per_atom": 0, "band_gap_eV": 2.53, "magnetic_order": "none"}, "notes_on_the_results": {"notes": ["With 2% less and more volume (steps of 0.02 in ln V), and the shape and atoms relaxed, the pressure changes by +1.52 and −1.35 GPa, which is a bulk modulus of 71.8 GPa. Each 1% of volume changes a by 0.28% and c by 0.44%.", "The r²SCAN gap changes by −55 meV when squeezed and by +58 meV when stretched, so dE/d ln V is 2.82 eV and dE/dP is −39.3 meV per GPa.", "The least direct gap changes by −37 meV when squeezed and by +44 meV when stretched, so its dE/d ln V is 2.03 eV and its dE/dP is −28.3 meV per GPa."]}, "run_times": {"this_property": ["r²SCAN relaxation in a fixed cell, 7 runs (23 atoms, 112 k-points): from 18 s (1 step) to 54 s (5 steps) on 16 vCPUs (AMD EPYC), summing to 4.5 min.", "r²SCAN single point with band energies, 3 runs (23 atoms, 24 k-points, bands at 28 k-points): 14 to 17 s each on 16 vCPUs (AMD EPYC), summing to 46 s.", "Together these used 85 vCPU-minutes."]}}